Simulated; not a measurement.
{"formula": "GdTa3O9", "space_group": "P2_1/m", "property": "Raman spectrum", "method": {"name": "harmonic modes at Γ, from force constants by displacements in r²SCAN, and Raman tensors by perturbation theory in PBEsol, with Placzek's formula for a powder's areas at 532 nm and 300 K, off resonance", "program": "The DFT code, with our own scripts for the modes, their symmetries and their areas", "known_error": "In our tests on 11 magnets with a gap, ten of them with a U, half of 62 measured Raman lines were met within 1.2%, and nine in ten within 3.8%."}, "notes": ["Strongest means of largest area. Widths aren't calculated, and a narrow line may stand taller.", "At third order the DFT code takes a magnet only in a GGA without a U, whose gap is usually far too narrow, and the response may then be several times too large. So the lines' areas, the permittivity and any longitudinal frequency are unsettled, and nothing that rests on them counts as a value.", "Only a few kinds of bond are examined in naming a mode's motion, so it may also stretch others.", "Scattering by magnons is left out.", "The values leave out spin–orbit coupling.", "The remaining notes are on the crystal's structure and ground state.", "In a wide-gap oxide of Ti, V, Nb, Ta, Mo or W, the gap in r²SCAN is typically 0 to 15% below the measured edge of absorption, by our tests.", "r²SCAN can choose the wrong magnetic order, or give one to a crystal that really has none."], "caution": "Some of these results are doubtful; see the notes after them.", "values": {"lines_allowed_by_symmetry": 36, "strongest_line_cm-1": null, "strongest_line_percent_of_area": null, "strongest_line_efficiency_1e-9_per_cm_per_sr": null, "total_efficiency_1e-9_per_cm_per_sr": null, "lines": [{"frequency_cm-1": 75, "symmetry": "Bg", "area_percent_of_strongest": null, "kinetic_energy_and_motion": "Ta 97%"}, {"frequency_cm-1": 91, "symmetry": "Ag", "area_percent_of_strongest": null, "kinetic_energy_and_motion": "Gd 86%"}, {"frequency_cm-1": 123, "symmetry": "Ag", "area_percent_of_strongest": null, "kinetic_energy_and_motion": "Gd 60%, Ta 34%"}, {"frequency_cm-1": 131, "symmetry": "Bg", "area_percent_of_strongest": null, "kinetic_energy_and_motion": "Ta 50%, Gd 41%"}, {"frequency_cm-1": 147, "symmetry": "Ag", "area_percent_of_strongest": null, "kinetic_energy_and_motion": "Ta 46%, Gd 37%, O 17%"}, {"frequency_cm-1": 156, "symmetry": "Bg", "area_percent_of_strongest": null, "kinetic_energy_and_motion": "Ta 68%, Gd 27%"}, {"frequency_cm-1": 179, "symmetry": "Ag", "area_percent_of_strongest": null, "kinetic_energy_and_motion": "Ta 69%, O 26%"}, {"frequency_cm-1": 200, "symmetry": "Bg", "area_percent_of_strongest": null, "kinetic_energy_and_motion": "Ta 51%, Gd 29%, O 19%"}, {"frequency_cm-1": 203, "symmetry": "Ag", "area_percent_of_strongest": null, "kinetic_energy_and_motion": "O 65%, Ta 30%"}, {"frequency_cm-1": 222, "symmetry": "Ag", "area_percent_of_strongest": null, "kinetic_energy_and_motion": "O 59%, Ta 36%"}, {"frequency_cm-1": 258, "symmetry": "Ag", "area_percent_of_strongest": null, "kinetic_energy_and_motion": "O 82%, Ta 17%"}, {"frequency_cm-1": 260, "symmetry": "Bg", "area_percent_of_strongest": null, "kinetic_energy_and_motion": "O 87%"}, {"frequency_cm-1": 283, "symmetry": "Ag", "area_percent_of_strongest": null, "kinetic_energy_and_motion": "O 92%"}, {"frequency_cm-1": 290, "symmetry": "Bg", "area_percent_of_strongest": null, "kinetic_energy_and_motion": "O 97%"}, {"frequency_cm-1": 310, "symmetry": "Ag", "area_percent_of_strongest": null, "kinetic_energy_and_motion": "O 97%"}, {"frequency_cm-1": 344, "symmetry": "Bg", "area_percent_of_strongest": null, "kinetic_energy_and_motion": "O 99%"}, {"frequency_cm-1": 349, "symmetry": "Ag", "area_percent_of_strongest": null, "kinetic_energy_and_motion": "O 84%, Ta 16%"}, {"frequency_cm-1": 360, "symmetry": "Ag", "area_percent_of_strongest": null, "kinetic_energy_and_motion": "O 91%"}, {"frequency_cm-1": 367, "symmetry": "Bg", "area_percent_of_strongest": null, "kinetic_energy_and_motion": "O 94%"}, {"frequency_cm-1": 380, "symmetry": "Ag", "area_percent_of_strongest": null, "kinetic_energy_and_motion": "O 96%"}, {"frequency_cm-1": 398, "symmetry": "Ag", "area_percent_of_strongest": null, "kinetic_energy_and_motion": "O 96%"}, {"frequency_cm-1": 421, "symmetry": "Bg", "area_percent_of_strongest": null, "kinetic_energy_and_motion": "O 97%"}, {"frequency_cm-1": 424, "symmetry": "Ag", "area_percent_of_strongest": null, "kinetic_energy_and_motion": "O 98%"}, {"frequency_cm-1": 445, "symmetry": "Bg", "area_percent_of_strongest": null, "kinetic_energy_and_motion": "O 99%; stretches Ta–O"}, {"frequency_cm-1": 461, "symmetry": "Ag", "area_percent_of_strongest": null, "kinetic_energy_and_motion": "O 98%"}, {"frequency_cm-1": 478, "symmetry": "Ag", "area_percent_of_strongest": null, "kinetic_energy_and_motion": "O 99%"}, {"frequency_cm-1": 494, "symmetry": "Ag", "area_percent_of_strongest": null, "kinetic_energy_and_motion": "O 98%"}, {"frequency_cm-1": 547, "symmetry": "Bg", "area_percent_of_strongest": null, "kinetic_energy_and_motion": "O 99%; stretches Ta–O"}, {"frequency_cm-1": 598, "symmetry": "Bg", "area_percent_of_strongest": null, "kinetic_energy_and_motion": "O 99%; stretches Ta–O"}, {"frequency_cm-1": 614, "symmetry": "Bg", "area_percent_of_strongest": null, "kinetic_energy_and_motion": "O 99%; stretches Ta–O"}, {"frequency_cm-1": 645, "symmetry": "Ag", "area_percent_of_strongest": null, "kinetic_energy_and_motion": "O 99%; stretches Ta–O"}, {"frequency_cm-1": 659, "symmetry": "Ag", "area_percent_of_strongest": null, "kinetic_energy_and_motion": "O 97%; stretches Ta–O"}, {"frequency_cm-1": 701, "symmetry": "Bg", "area_percent_of_strongest": null, "kinetic_energy_and_motion": "O 97%; stretches Ta–O"}, {"frequency_cm-1": 869, "symmetry": "Bg", "area_percent_of_strongest": null, "kinetic_energy_and_motion": "O 100%; stretches Ta–O"}, {"frequency_cm-1": 939, "symmetry": "Ag", "area_percent_of_strongest": null, "kinetic_energy_and_motion": "O 97%; stretches Ta–O"}, {"frequency_cm-1": 961, "symmetry": "Bg", "area_percent_of_strongest": null, "kinetic_energy_and_motion": "O 99%; stretches Ta–O"}], "optical_modes_by_where_symmetry_allows_them": {"Raman": "20Ag + 16Bg", "infrared": "18Au + 21Bu"}, "mean_electronic_permittivity_in_PBEsol": null}, "structure": {"cell": {"a": 5.313, "b": 7.485, "c": 8.223, "beta": 92.44}, "sites": [["Gd", "2e", 0.0338, 0.25, 0.4349], ["Ta", "2a", 0, 0, 0], ["Ta", "4f", 0.4729, 0.0074, 0.6984], ["O", "2e", 0.0947, 0.25, 0.9807], ["O", "2e", 0.3422, 0.25, 0.657], ["O", "2e", 0.4295, 0.25, 0.3122], ["O", "4f", 0.1506, 0.5613, 0.7855], ["O", "4f", 0.2616, 0.5409, 0.467], ["O", "4f", 0.3226, 0.5536, 0.1204]], "relaxed_in": "r²SCAN", "starting_structure": "a calculated one from the Materials Project"}, "ground_state": {"method": "r²SCAN", "program": "dft", "energy_above_hull_meV_per_atom": 0, "magnetic_order": "antiferromagnetic", "kind_of_order_is_decided_in_this_method": false}, "notes_on_the_results": {"notes": ["By the unsettled areas, the line of largest area, at 75 cm⁻¹ and of symmetry Bg, has an efficiency of 145 × 10⁻⁹ per cm and steradian, and 10% of the area of all the lines. Together, they have 1497 × 10⁻⁹ per cm and steradian.", "The line at 645 cm⁻¹ is 98% as strong as the strongest, so a small error could make them change places.", "In the vibration at 75 cm⁻¹, with the largest move of an atom taken as 0.1 Å, the first-order changes of length include −0.06 to +0.06 Å for Ta–O (1.84 to 2.20 Å long, and changing most at 2.00).", "For the three strongest lines by the unsettled areas, the sites with at least 15% of the kinetic energy are: Ta2 (97%) in the Bg line at 75 cm⁻¹; O5 (61%) and O4 (29%) in the Ag line at 645 cm⁻¹; O6 (76%) and O4 (21%) in the Ag line at 939 cm⁻¹. An element's sites are numbered in the structure's order.", "The lowest frequency is too near zero to tell whether the crystal would distort, since for such a vibration a real one under 60 cm⁻¹ can't be told from an imaginary one.", "An imaginary mode, Au at 45i cm⁻¹, isn't Raman-active, and so isn't among the lines.", "Its harmonic spectrum, by frozen waves, has a mode of 45i cm⁻¹ at Γ, so the crystal may distort at 0 K, and all of this is for the undistorted structure.", "The remaining notes are on the crystal's structure and ground state.", "Learned potentials relaxed some other structures of this formula and put them higher, and DFT didn't calculate them, so one may still be lower.", "The magnetic order is undecided, since the lowest states are too close to rank with confidence."]}, "run_times": {"this_property": ["r²SCAN finite-difference Γ-point phonons with their ground state (26 atoms, 36 k-points, spin-polarised): 18 min on 16 vCPUs (AMD EPYC).", "PBEsol single point (26 atoms, 36 k-points, spin-polarised): 39 s on 4 vCPUs (AMD EPYC).", "PBEsol single point (26 atoms, 126 k-points, spin-polarised): 28 s on 16 vCPUs (AMD EPYC).", "PBEsol DFPT Raman tensors and χ⁽²⁾ with their ground state (26 atoms, 18 k-points, 96-point k-mesh for the field's response in a reduced basis, spin-polarised): 33 min on 16 vCPUs (AMD EPYC).", "PBEsol single point with band energies, 3 runs (26 atoms, 126 k-points, spin-polarised): from 37 s (bands at 15 k-points) to 57 s (bands at 74 k-points) on 16 vCPUs (AMD EPYC), summing to 2.2 min.", "Together these used 14 vCPU-hours."]}}